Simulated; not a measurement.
{"formula": "Sr2CoScAsO3", "space_group": "P4/nmm", "property": "dilute substitutional solute", "of": {"solute": "Cr"}, "method": {"name": "r²SCAN supercell, relaxed in a fixed cell and corrected for its strain", "program": "dft", "known_error": "In pure non-magnetic metals, plain r²SCAN missed 22 measured heats of solution by 0.13 eV on average and up to 0.5, 32 changes of volume by 0.6 Å³ and up to 3.8, with transition metals' the worst, and 18 bindings with a vacancy by 0.07 eV and up to 0.2, and all three heats at saturation were 0.3 to 0.7 eV too high; no compound was checked; no magnet was checked in this functional."}, "notes": ["An element's sites are numbered in the order in which the structure lists them.", "The remaining notes are on the crystal's structure and ground state.", "Without a U, r²SCAN can turn an insulating oxide or halide with moments into a metal.", "r²SCAN can give a metal moments that are too large, or that the real one lacks, and can choose the wrong order."], "caution": "Some of these results are doubtful; see the notes after them.", "values": {"heat_of_solution_from_its_element_eV": null, "heat_of_solution_at_saturation_eV": null, "change_of_volume_Å3_per_solute_atom": null}, "structure": {"origin_choice": 2, "cell": {"a": 4.047, "c": 15.478}, "sites": [["Sr", "2c", 0.25, 0.25, 0.1821], ["Sr", "2c", 0.25, 0.25, 0.4124], ["Co", "2a", 0.75, 0.25, 0], ["Sc", "2c", 0.25, 0.25, 0.6957], ["As", "2c", 0.25, 0.25, 0.9258], ["O", "2c", 0.25, 0.25, 0.5679], ["O", "4f", 0.75, 0.25, 0.2827]], "relaxed_in": "r²SCAN", "starting_structure": "a calculated one from the Open Quantum Materials Database"}, "ground_state": {"method": "r²SCAN", "program": "dft", "energy_above_hull_meV_per_atom": 0, "magnetic_order": "ferromagnetic", "kind_of_order_is_decided_in_this_method": false}, "notes_on_the_results": {"notes": ["One atom of Cr took the place of one of Sc or Co or Sr or As or O in a ferromagnetic supercell of 80 atoms that repeats every 9.0 Å, and the atoms were relaxed in the fixed cell. Each of seven unlike sites was calculated.", "With the Cr on Co, a check fails. It changes the moments of atoms over 5.1 Å away by up to 0.8 μB, so the supercell has left the crystal's magnetic state. So the numbers below are only as calculated, and none counts as a value.", "Its heat of solution on Sc is −1.40 eV, counted from antiferromagnetic bcc Cr (space group Im-3m), so dissolving it gives off heat. That is for the growth of the host that favours the solute most, with a chemical potential, counted from the element at 0 K, of −4.69 eV for Sc, in equilibrium with elemental Co, solid SrO from the Materials Project, solid SrSc₂O₄ from the Materials Project and solid CoAs₂ from the Materials Project. The heat would be −0.40 eV on Co, 1.22 eV on Sr2, 1.45 eV on Sr1, 3.12 eV on As, 5.43 eV on O1 and 5.95 eV on O2, in the growth that favours each. So those differences needn't be site preferences. The Cr prefers the site of Sc to that of Co by 1.25 eV where the host is grown poorest in Sc or Sr, the site of Sc to that of Co by 0.61 eV where it is poorest in Co, the site of Sc to that of Co by 0.15 eV where it is poorest in As, and the site of Sc to that of Co by 0.12 eV where it is poorest in O. At saturation the heat on Sc is 0.15 eV, with chemical potentials, counted from the elements at 0 K, of −0.58 eV for Cr and −3.71 eV for Sc, in equilibrium with solid SrCo₂As₂ from the Materials Project and solid Sr₃ScCrO₆ (structure by analogy). That heat depends on how stable solid Sr₃ScCrO₆ really is, for which only a predicted structure was used. The higher the heat at saturation, the less dissolves. r²SCAN puts the magnetic metal Cr too low in energy beside many of its compounds, so a heat that is counted from it may be some tenths of an eV too high, above all where the solute loses its moment.", "With the Cr on Sc, relaxing moves the nearest atoms: 5 O by 0.07 Å inwards on average. The Cr ends 0.06 Å off the site, and as nearest neighbours has 5 O at 1.93 to 1.98 Å. By the cell's stress and the host's bulk modulus, each atom of Cr would shrink the crystal by 7.7 Å³, or 48% of a mean atom's volume. For the fixed cell's strain, 0.01 eV has been taken off its energy there. The Cr has a moment of 2.34 μB, against the host's. It changes the crystal's net moment by −3.04 μB.", "On Sr2 the Cr would change the volume by −0.2 Å³, ends 1.19 Å off the site, has a moment of 2.97 μB along the host's, and has 4 O at 2.01 to 2.12 Å. On Sr1 it would change the volume by −6.8 Å³, ends 0.74 Å off the site, has a moment of 2.98 μB along the host's, and has 2 O at 2.02 Å. On As it would change the volume by +6.7 Å³, has a moment of 3.25 μB against the host's, and has 4 Co at 2.39 Å. On O1 it would change the volume by +7.6 Å³, ends 2.18 Å off the site, has a moment of 3.18 μB against the host's, and has 4 O at 2.03 to 2.24 Å.", "No site between the atoms was calculated. Each cell was relaxed again after the Cr had been pushed 0.3 Å off its place, so that no symmetry could hold it. That gained no more than 0.02 eV. A lower form may still have been missed. Zero-point motion and the entropy of vibrations are left out.", "The remaining notes are on the crystal's structure and ground state.", "The magnetic order is undecided, since the lowest states are too close to rank with confidence."]}, "run_times": {"this_property": ["Choice of a supercell: 2 s on 16 vCPUs (AMD EPYC).", "r²SCAN single point, 17 runs (spin-polarised): from 2.0 min (16 atoms, 600 k-points) to 4.1 min (80 atoms, 18 k-points) on 16 vCPUs (AMD EPYC), summing to 51 min.", "r²SCAN single point, 7 runs (80 atoms, 120 k-points, spin-polarised): 7.8 to 18 min each on 32 vCPUs, summing to 77 min.", "r²SCAN relaxation in a fixed cell, 24 runs (80 atoms, 18 k-points, spin-polarised): from 2.8 min (6 steps) to 17 min (25 steps) on 16 vCPUs, summing to 2.5 h.", "Together these used 95 vCPU-hours.", "Its runs, timed or not, include those on the perfect crystal, but not any shared ones behind its elements' energies and its competing phases."]}}